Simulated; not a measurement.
{"formula": "La2AgCuO2S2", "space_group": "P-4m2", "property": "lattice thermal conductivity", "of": {"temperature_K": 300}, "method": {"name": "harmonic phonons by finite displacements in r²SCAN", "program": "Our DFT code for the forces and phonopy 4.13 for the interpolation, with our own scripts for the force constants and sums", "known_error": "In our tests of r²SCAN, 11 of 136 crystals with a measured structure had an imaginary mode, and in 7 crystals whose lowest mode was at 20i to 73i cm⁻¹, VASP's lay within 9 cm⁻¹ of it."}, "notes": ["The remaining notes are on the crystal's structure and ground state.", "r²SCAN binds monovalent Cu in oxides too weakly against divalent Cu and the metal, by about 0.1 eV for each Cu atom in our test against measurement. So it makes Cu₂O unstable against CuO and Cu, though the real one is stable.", "r²SCAN puts Cu's and Ag's filled d levels too high, so such a compound's gap is typically 0.6 to 1.1 eV too narrow, and can close."], "values": {"conductivity_W_per_m_K": null}, "structure": {"cell": {"a": 4.03, "c": 8.827}, "sites": [["Ag", "1a", 0, 0, 0], ["La", "2g", 0, 0.5, 0.3586], ["Cu", "1b", 0.5, 0.5, 0], ["O", "1c", 0.5, 0.5, 0.5], ["O", "1d", 0, 0, 0.5], ["S", "2g", 0, 0.5, 0.8224]], "relaxed_in": "r²SCAN", "starting_structure": "a calculated one from the Open Quantum Materials Database"}, "ground_state": {"method": "r²SCAN", "program": "our DFT code", "energy_above_hull_meV_per_atom": 33, "magnetic_order": "none"}, "notes_on_the_results": {"notes": ["No conductivity was calculated, since the Boltzmann equation needs every phonon to be real.", "There are imaginary modes at 8 of the 8 wavevectors that were calculated. The lowest calculated mode is 60i cm⁻¹ at Z. It has 32% of its kinetic energy on S, 29% on Ag and 29% on Cu, and moves the atoms mostly perpendicular to c. So the crystal would distort at 0 K, unless zero-point motion prevents it. Heat can make such a structure stable, which harmonic phonons can't show."]}, "run_times": {"this_property": ["Our DFT code, r²SCAN single point, 15 runs (8 atoms, 256 k-points): 20 to 54 s each on 4 vCPUs (Intel Xeon), summing to 12 min.", "Our DFT code, r²SCAN single point, 40 runs: from 16 s (16 atoms, 128 k-points) to 3.1 min (32 atoms, 64 k-points) on 16 vCPUs, summing to 31 min.", "Our DFT code, r²SCAN DFPT permittivity and Born charges with their ground state (8 atoms, 100 k-points, further k-points of its own for the field's response): 60 s on 4 vCPUs (Intel Xeon).", "phonopy, phonon spectrum and thermal properties from given force constants (8 atoms): 2 s on 4 vCPUs (Intel Xeon).", "phonopy, phonon density of states from given force constants (8 atoms): 1 s on 4 vCPUs (Intel Xeon).", "Together these used 9.1 vCPU-hours."]}}